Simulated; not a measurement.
{"material": "amorphous Ga₂O₃ on AlGaAs₂", "family": "amorphous insulators on silicon, germanium and other cubic channels", "design": {"channel": "AlGaAs2", "host": "Ga", "guest": null, "share": 0.2, "nitrogen": 0}, "what": "one periodic stack of amorphous Ga₂O₃ and AlGaAs₂(001), with two interfaces", "formula": "Al24Ga86As40O105", "method": "A stack is periodic, with two abrupt interfaces on AlGaAs₂(001), and has no native oxide, interlayer, hydrogen or fixed charge. Both of the channel's faces end in Al and Ga. The insulator has just enough extra anions to take the electrons of the faces' cut bonds. The channel is an unstrained, ordered cell of eight atoms, and not a random alloy. The insulator was melted and quenched between the faces by the learned potential PET-MAD, with every mass set to 25 u, under restraints that keep the channel whole, its back bonds free of anions, the anions apart and the film unpolarised. Then r²SCAN relaxed it for up to about eight steps at one k-point, with the channel's inner planes held, and lined up the two sides by the potentials at their atoms. The insulator's edges are medians over 6 cells of the glass alone, which PET-MAD quenched and r²SCAN relaxed. They are from PBE0 with 1/ε∞ of exact exchange, in one snapshot of PET-MAD's zero-point and 300 K vibrations. The channel's edges are HSE06's at r²SCAN's lattice, with the valence edge raised as spin–orbit coupling raises r²SCAN's. The code is our DFT code, but for the channel's lattice and spin–orbit shift and the glass's ε∞, which are VASP's.", "check_against_measurements": {"summary": "This method failed its check, against internal photoemission from one group on 12 channels and photoemission from seven groups on silicon. Between channels, a change in the insulator's conduction edge over the channel's valence edge was 0.68 eV off (root mean square), where 0.5 was allowed and predicting no change gives 0.70. A change of insulator was 0.69 eV off for electrons, against 0.64, and 0.87 for holes, against 0.92. Without silica, both were about twice as far off as predicting no change. Against internal photoemission, the conduction edges of insulators other than silica lay 0.5 eV too low on silicon, on average, and 0.5 eV too high on germanium. Barriers for holes were 0.7 eV too high on average, and Al₂O₃'s and HfO₂'s on silicon 0.9 to 2.3 eV too high. Nine of the alloy channels weren't compared, SiGe among them. The channel's gap, which the barrier for electrons subtracts, is unchecked, as are the density, the permittivity and the bonds.", "properties": {}}, "caveats": ["The potential feels no long-range field, and it sets where the ions near the interface end up, and so the interface's dipole. Melting eight pairs again in r²SCAN moved their mean barriers by up to 0.7 eV, and the standard errors leave that out.", "A stack has a gap if r²SCAN gives it over 0.3 eV at its one k-point. The others are averaged in, and the mean is unsound if they are the majority.", "By our own rule, a cell is partly crystallised if its cations' strongest Bragg peak is over half a perfect crystal's. Glassy ones have 0.15 to 0.4 of it, and some lie between.", "The hybrid's gaps of these glasses can miss those of real films by about 2 eV either way. Silica's is 9.9 eV against a measured 8.9 (Afanas'ev and Stesmans, 2000)."], "this_stack": {"electron_barrier_ev": -1.036, "hole_barrier_ev": 3.986, "r2scan_gap_at_one_k_point_ev": 0.576}, "mean_of_all_stacks": {"electron_barrier_ev": -0.785, "hole_barrier_ev": 3.735, "percent_with_a_gap": 80.0}, "partly_crystallised": false, "strongest_bragg_peak_of_the_cations": 0.169, "mean_atom_of_the_channel_faces": {"bonds_to_insulator_anions": 2.062, "bonds_to_insulator_cations": 0.312, "bonds_along_the_face": 0.0, "share_with_under_four_bonds": 0.0}, "largest_force_left_ev_angstrom": 0.076, "quench_ps": 15.3, "structure_from_learned_potential": {"lattice_angstrom": [[11.347, 0.0, 0.0], [0.0, 11.347, 0.0], [0.0, 0.0, 31.643]], "sites_fractional": [["Al", 0.0219, 0.0329, 0.4458], ["Ga", 0.2328, 0.2383, 0.4351], ["Al", 0.0233, 0.5344, 0.4504], ["Ga", 0.2329, 0.7534, 0.4449], ["Al", 0.5151, 0.0569, 0.4767], ["Ga", 0.7481, 0.243, 0.4411], ["Al", 0.5436, 0.5323, 0.4566], ["Ga", 0.754, 0.7373, 0.4404], ["As", 0.118, 0.389, 0.4017], ["As", 0.3911, 0.1187, 0.4077], ["As", 0.1198, 0.8851, 0.4002], ["As", 0.3811, 0.6231, 0.4094], ["As", 0.6258, 0.3865, 0.4042], ["As", 0.8795, 0.1271, 0.399], ["As", 0.6211, 0.8879, 0.4112], ["As", 0.8847, 0.6196, 0.3984], ["Al", 0.0008, 0.2562, 0.357], ["Ga", 0.2578, 0.0011, 0.3597], ["Al", 0.0025, 0.7551, 0.3569], ["Ga", 0.2588, 0.5058, 0.3599], ["Al", 0.5016, 0.2521, 0.3603], ["Ga", 0.7454, 0.9938, 0.3603], ["Al", 0.5033, 0.756, 0.3634], ["Ga", 0.7518, 0.4997, 0.3569], ["As", 0.1246, 0.125, 0.3138], ["As", 0.3754, 0.375, 0.3138], ["As", 0.1246, 0.625, 0.3138], ["As", 0.3754, 0.875, 0.3138], ["As", 0.6246, 0.125, 0.3138], ["As", 0.8754, 0.375, 0.3138], ["As", 0.6246, 0.625, 0.3138], ["As", 0.8754, 0.875, 0.3138], ["Al", 0.0, 0.0, 0.269], ["Ga", 0.25, 0.25, 0.269], ["Al", 0.0, 0.5, 0.269], ["Ga", 0.25, 0.75, 0.269], ["Al", 0.5, 0.0, 0.269], ["Ga", 0.75, 0.25, 0.269], ["Al", 0.5, 0.5, 0.269], ["Ga", 0.75, 0.75, 0.269], ["As", 0.1246, 0.375, 0.2241], ["As", 0.3754, 0.125, 0.2241], ["As", 0.1246, 0.875, 0.2241], ["As", 0.3754, 0.625, 0.2241], ["As", 0.6246, 0.375, 0.2241], ["As", 0.8754, 0.125, 0.2241], ["As", 0.6246, 0.875, 0.2241], ["As", 0.8754, 0.625, 0.2241], ["Al", 0.0, 0.25, 0.1793], ["Ga", 0.25, 0.0, 0.1793], ["Al", 0.0, 0.75, 0.1793], ["Ga", 0.25, 0.5, 0.1793], ["Al", 0.5, 0.25, 0.1793], ["Ga", 0.75, 0.0, 0.1793], ["Al", 0.5, 0.75, 0.1793], ["Ga", 0.75, 0.5, 0.1793], ["As", 0.1246, 0.125, 0.1345], ["As", 0.3754, 0.375, 0.1345], ["As", 0.1246, 0.625, 0.1345], ["As", 0.3754, 0.875, 0.1345], ["As", 0.6246, 0.125, 0.1345], ["As", 0.8754, 0.375, 0.1345], ["As", 0.6246, 0.625, 0.1345], ["As", 0.8754, 0.875, 0.1345], ["Al", 0.0045, 0.9995, 0.0867], ["Ga", 0.2464, 0.251, 0.0889], ["Al", 0.0061, 0.499, 0.0876], ["Ga", 0.2476, 0.7513, 0.0868], ["Al", 0.5062, 0.9959, 0.0889], ["Ga", 0.7463, 0.2524, 0.0881], ["Al", 0.504, 0.5032, 0.0887], ["Ga", 0.754, 0.7446, 0.0874], ["As", 0.1282, 0.3738, 0.0401], ["As", 0.3833, 0.1298, 0.0486], ["As", 0.1276, 0.8724, 0.0373], ["As", 0.3874, 0.6351, 0.0415], ["As", 0.6321, 0.389, 0.0441], ["As", 0.8775, 0.1304, 0.0448], ["As", 0.6289, 0.8686, 0.0407], ["As", 0.8866, 0.6264, 0.0435], ["Al", 0.9708, 0.2716, 0.9939], ["Ga", 0.2871, 0.9883, 0.0028], ["Al", 0.9792, 0.7554, 0.9899], ["Ga", 0.2906, 0.4773, 0.0026], ["Al", 0.5003, 0.2637, 0.0034], ["Ga", 0.776, 0.9837, 0.0014], ["Al", 0.491, 0.7724, 0.9897], ["Ga", 0.7803, 0.4924, 0.9948], ["Ga", 0.6231, 0.9482, 0.5712], ["O", 0.8042, 0.2028, 0.8052], ["Ga", 0.4637, 0.9787, 0.7276], ["O", 0.9619, 0.1347, 0.6311], ["O", 0.6594, 0.582, 0.7725], ["O", 0.2011, 0.3981, 0.8169], ["O", 0.4029, 0.6839, 0.7185], ["O", 0.3226, 0.7311, 0.8073], ["Ga", 0.7384, 0.6774, 0.5267], ["Ga", 0.4008, 0.3166, 0.5133], ["Ga", 0.7256, 0.8353, 0.6707], ["Ga", 0.0003, 0.4664, 0.7189], ["Ga", 0.1029, 0.5847, 0.631], ["Ga", 0.2587, 0.4273, 0.7622], ["Ga", 0.9985, 0.6648, 0.8034], ["O", 0.2647, 0.1923, 0.5729], ["O", 0.093, 0.5874, 0.8462], ["Ga", 0.2671, 0.3585, 0.6005], ["Ga", 0.9681, 0.3258, 0.6233], ["Ga", 0.8686, 0.0621, 0.7861], ["O", 0.1669, 0.9746, 0.6298], ["O", 0.6435, 0.1478, 0.4753], ["Ga", 0.2376, 0.013, 0.6816], ["O", 0.5895, 0.1734, 0.9757], ["O", 0.3793, 0.678, 0.5323], ["O", 0.0628, 0.3212, 0.5462], ["O", 0.2166, 0.5229, 0.5955], ["O", 0.3132, 0.1499, 0.6606], ["Ga", 0.5574, 0.4565, 0.5577], ["Ga", 0.0239, 0.7586, 0.7005], ["O", 0.0156, 0.2872, 0.8459], ["O", 0.5524, 0.4855, 0.703], ["Ga", 0.9138, 0.7825, 0.6113], ["Ga", 0.4524, 0.3713, 0.6844], ["O", 0.0771, 0.7444, 0.6232], ["Ga", 0.8512, 0.2801, 0.8576], ["O", 0.9212, 0.9275, 0.5846], ["O", 0.2802, 0.0579, 0.9478], ["Ga", 0.8198, 0.5372, 0.605], ["O", 0.9817, 0.5056, 0.7766], ["O", 0.1225, 0.1244, 0.7031], ["Ga", 0.4989, 0.4784, 0.8435], ["O", 0.2393, 0.7498, 0.8927], ["Ga", 0.6161, 0.687, 0.6065], ["O", 0.0269, 0.0372, 0.7909], ["Ga", 0.8272, 0.0483, 0.6102], ["Ga", 0.6667, 0.877, 0.7562], ["Ga", 0.3518, 0.6125, 0.5829], ["Ga", 0.3907, 0.8333, 0.5203], ["Ga", 0.8326, 0.8306, 0.8405], ["O", 0.4603, 0.3502, 0.8791], ["O", 0.4307, 0.8981, 0.8772], ["O", 0.8581, 0.4442, 0.8473], ["Ga", 0.8027, 0.6502, 0.7506], ["Ga", 0.2527, 0.582, 0.8265], ["Ga", 0.4154, 0.9903, 0.9229], ["O", 0.0865, 0.0789, 0.5503], ["O", 0.8467, 0.3257, 0.5824], ["Ga", 0.6976, 0.1294, 0.7026], ["O", 0.1689, 0.846, 0.7273], ["Ga", 0.386, 0.1839, 0.771], ["Ga", 0.6616, 0.671, 0.9132], ["Ga", 0.9667, 0.1641, 0.6926], ["O", 0.4995, 0.0499, 0.6001], ["O", 0.6161, 0.5884, 0.8643], ["O", 0.9054, 0.8342, 0.6695], ["O", 0.8256, 0.6717, 0.8129], ["O", 0.5332, 0.1786, 0.7987], ["O", 0.4155, 0.4989, 0.7876], ["O", 0.3912, 0.3957, 0.5641], ["Ga", 0.3775, 0.0733, 0.5613], ["Ga", 0.4726, 0.1323, 0.6495], ["Ga", 0.2134, 0.2725, 0.6855], ["O", 0.5635, 0.7751, 0.6506], ["Ga", 0.9965, 0.689, 0.5166], ["O", 0.193, 0.9262, 0.8237], ["Ga", 0.1584, 0.1493, 0.9285], ["O", 0.1208, 0.1421, 0.4646], ["Ga", 0.1939, 0.8402, 0.5941], ["Ga", 0.7052, 0.2027, 0.5273], ["Ga", 0.3095, 0.8433, 0.8491], ["O", 0.8972, 0.671, 0.5652], ["O", 0.726, 0.4354, 0.6412], ["O", 0.9521, 0.5108, 0.4994], ["O", 0.2576, 0.3082, 0.4886], ["O", 0.1417, 0.3737, 0.7243], ["O", 0.0348, 0.175, 0.9599], ["O", 0.943, 0.3259, 0.6835], ["O", 0.0988, 0.8086, 0.5412], ["Ga", 0.3491, 0.3836, 0.9216], ["O", 0.6691, 0.9655, 0.7058], ["O", 0.361, 0.3096, 0.7339], ["Ga", 0.1477, 0.2083, 0.5199], ["O", 0.4125, 0.9004, 0.9742], ["Ga", 0.713, 0.4338, 0.7], ["O", 0.5128, 0.8865, 0.7694], ["O", 0.7074, 0.752, 0.7215], ["O", 0.8382, 0.5269, 0.7131], ["O", 0.3265, 0.8627, 0.4699], ["O", 0.8482, 0.7436, 0.4907], ["O", 0.7695, 0.6814, 0.6302], ["O", 0.0739, 0.6, 0.6888], ["Ga", 0.3563, 0.6536, 0.9159], ["O", 0.532, 0.2842, 0.6446], ["O", 0.8789, 0.8676, 0.977], ["O", 0.7831, 0.9194, 0.7918], ["O", 0.2913, 0.5269, 0.9446], ["O", 0.3769, 0.9212, 0.682], ["Ga", 0.6656, 0.2713, 0.7867], ["O", 0.7081, 0.5382, 0.558], ["O", 0.7352, 0.1602, 0.6455], ["O", 0.3136, 0.7369, 0.6213], ["O", 0.0311, 0.6783, 0.947], ["O", 0.7163, 0.5898, 0.9562], ["O", 0.7291, 0.2436, 0.8892], ["O", 0.4343, 0.1548, 0.5129], ["O", 0.5063, 0.5669, 0.5993], ["O", 0.8532, 0.1005, 0.7261], ["O", 0.0358, 0.9078, 0.9109], ["O", 0.6396, 0.7797, 0.5585], ["Ga", 0.4679, 0.1997, 0.8553], ["O", 0.2028, 0.5853, 0.7657], ["O", 0.5138, 0.4336, 0.4987], ["Ga", 0.663, 0.1497, 0.9271], ["O", 0.3678, 0.5592, 0.8674], ["O", 0.3087, 0.925, 0.5608], ["O", 0.8152, 0.2867, 0.4954], ["Ga", 0.2738, 0.7258, 0.7517], ["Ga", 0.122, 0.1193, 0.6056], ["O", 0.875, 0.3755, 0.9763], ["O", 0.718, 0.9275, 0.6214], ["O", 0.6868, 0.2876, 0.7277], ["O", 0.0008, 0.7921, 0.8426], ["O", 0.5207, 0.9479, 0.5194], ["O", 0.7546, 0.0229, 0.9434], ["Ga", 0.1809, 0.2508, 0.8494], ["Ga", 0.0742, 0.7491, 0.8993], ["O", 0.3099, 0.048, 0.7482], ["O", 0.5188, 0.1229, 0.7068], ["O", 0.7638, 0.7954, 0.8929], ["O", 0.3228, 0.1897, 0.8249], ["O", 0.3929, 0.3521, 0.9775], ["Ga", 0.412, 0.7676, 0.6667], ["O", 0.1348, 0.1054, 0.8731], ["O", 0.6309, 0.3978, 0.8187], ["Ga", 0.5116, 0.5802, 0.7497], ["O", 0.9742, 0.4917, 0.6166], ["Ga", 0.0056, 0.945, 0.5356], ["O", 0.312, 0.3905, 0.6576], ["Ga", 0.8674, 0.9232, 0.9194], ["Ga", 0.9203, 0.3723, 0.5292], ["Ga", 0.7325, 0.5332, 0.8277], ["O", 0.1051, 0.6576, 0.4697], ["Ga", 0.0217, 0.4412, 0.8286], ["O", 0.6177, 0.3006, 0.563], ["Ga", 0.1653, 0.9772, 0.7702], ["O", 0.2276, 0.2902, 0.905], ["O", 0.5019, 0.7037, 0.9383], ["Ga", 0.0488, 0.9769, 0.8547], ["O", 0.1313, 0.282, 0.6288], ["O", 0.9451, 0.9675, 0.485], ["Ga", 0.6867, 0.2937, 0.6166], ["O", 0.8798, 0.9886, 0.8599], ["O", 0.6483, 0.6363, 0.4741], ["O", 0.5144, 0.107, 0.8988], ["O", 0.9538, 0.734, 0.7517], ["O", 0.735, 0.0721, 0.5592]]}, "structure_after_r2scan": {"lattice_angstrom": [[11.347, 0.0, 0.0], [0.0, 11.347, 0.0], [0.0, 0.0, 31.643]], "sites_fractional": [["Al", 0.0118, 0.0144, 0.4462], ["Ga", 0.2234, 0.2219, 0.4352], ["Al", 0.0218, 0.5238, 0.4503], ["Ga", 0.2248, 0.7428, 0.4459], ["Al", 0.5105, 0.0438, 0.4785], ["Ga", 0.7453, 0.2324, 0.4443], ["Al", 0.5308, 0.5171, 0.456], ["Ga", 0.7508, 0.7312, 0.4429], ["As", 0.1168, 0.3791, 0.4023], ["As", 0.3877, 0.1113, 0.409], ["As", 0.1179, 0.8763, 0.4005], ["As", 0.3745, 0.6162, 0.4101], ["As", 0.6261, 0.3772, 0.4061], ["As", 0.8753, 0.1209, 0.4007], ["As", 0.6193, 0.8831, 0.4143], ["As", 0.8811, 0.6155, 0.4005], ["Al", 0.9958, 0.251, 0.3572], ["Ga", 0.2539, 0.997, 0.3593], ["Al", 0.9978, 0.75, 0.3568], ["Ga", 0.2544, 0.5009, 0.3592], ["Al", 0.4981, 0.2475, 0.3607], ["Ga", 0.7416, 0.9908, 0.3603], ["Al", 0.4999, 0.7522, 0.364], ["Ga", 0.7488, 0.4959, 0.3574], ["As", 0.1246, 0.125, 0.3138], ["As", 0.3754, 0.375, 0.3138], ["As", 0.1246, 0.625, 0.3138], ["As", 0.3754, 0.875, 0.3138], ["As", 0.6246, 0.125, 0.3138], ["As", 0.8754, 0.375, 0.3138], ["As", 0.6246, 0.625, 0.3138], ["As", 0.8754, 0.875, 0.3138], ["Al", 0.0, 0.0, 0.269], ["Ga", 0.25, 0.25, 0.269], ["Al", 0.0, 0.5, 0.269], ["Ga", 0.25, 0.75, 0.269], ["Al", 0.5, 0.0, 0.269], ["Ga", 0.75, 0.25, 0.269], ["Al", 0.5, 0.5, 0.269], ["Ga", 0.75, 0.75, 0.269], ["As", 0.1246, 0.375, 0.2241], ["As", 0.3754, 0.125, 0.2241], ["As", 0.1246, 0.875, 0.2241], ["As", 0.3754, 0.625, 0.2241], ["As", 0.6246, 0.375, 0.2241], ["As", 0.8754, 0.125, 0.2241], ["As", 0.6246, 0.875, 0.2241], ["As", 0.8754, 0.625, 0.2241], ["Al", 0.0, 0.25, 0.1793], ["Ga", 0.25, 0.0, 0.1793], ["Al", 0.0, 0.75, 0.1793], ["Ga", 0.25, 0.5, 0.1793], ["Al", 0.5, 0.25, 0.1793], ["Ga", 0.75, 0.0, 0.1793], ["Al", 0.5, 0.75, 0.1793], ["Ga", 0.75, 0.5, 0.1793], ["As", 0.1246, 0.125, 0.1345], ["As", 0.3754, 0.375, 0.1345], ["As", 0.1246, 0.625, 0.1345], ["As", 0.3754, 0.875, 0.1345], ["As", 0.6246, 0.125, 0.1345], ["As", 0.8754, 0.375, 0.1345], ["As", 0.6246, 0.625, 0.1345], ["As", 0.8754, 0.875, 0.1345], ["Al", 0.0013, 0.0015, 0.0872], ["Ga", 0.2435, 0.2527, 0.0897], ["Al", 0.0035, 0.4997, 0.0879], ["Ga", 0.2456, 0.7525, 0.0878], ["Al", 0.5036, 0.9969, 0.0893], ["Ga", 0.7443, 0.2538, 0.0891], ["Al", 0.5011, 0.5055, 0.0892], ["Ga", 0.7501, 0.7471, 0.0881], ["As", 0.1219, 0.3714, 0.04], ["As", 0.3775, 0.1293, 0.0496], ["As", 0.1221, 0.872, 0.0386], ["As", 0.382, 0.6363, 0.0415], ["As", 0.6272, 0.3885, 0.0452], ["As", 0.872, 0.1311, 0.0451], ["As", 0.6197, 0.8668, 0.0407], ["As", 0.8802, 0.627, 0.0448], ["Al", 0.9587, 0.275, 0.9945], ["Ga", 0.2792, 0.9886, 0.0049], ["Al", 0.9725, 0.7578, 0.9931], ["Ga", 0.2822, 0.4787, 0.0043], ["Al", 0.4934, 0.2634, 0.0057], ["Ga", 0.7648, 0.9858, 0.0037], ["Al", 0.4799, 0.7723, 0.9889], ["Ga", 0.7678, 0.4967, 0.9973], ["Ga", 0.6067, 0.932, 0.5741], ["O", 0.7857, 0.2038, 0.8101], ["Ga", 0.4294, 0.9589, 0.7344], ["O", 0.9436, 0.11, 0.6372], ["O", 0.6443, 0.5636, 0.772], ["O", 0.1822, 0.3856, 0.8164], ["O", 0.3889, 0.6707, 0.7182], ["O", 0.2874, 0.7303, 0.8041], ["Ga", 0.7058, 0.6598, 0.5253], ["Ga", 0.3911, 0.2986, 0.5124], ["Ga", 0.7057, 0.8164, 0.6717], ["Ga", 0.9817, 0.4459, 0.7198], ["Ga", 0.084, 0.5657, 0.634], ["Ga", 0.2409, 0.4082, 0.7621], ["Ga", 0.9786, 0.656, 0.804], ["O", 0.2437, 0.1592, 0.5735], ["O", 0.0803, 0.5788, 0.8436], ["Ga", 0.219, 0.3462, 0.5895], ["Ga", 0.943, 0.3027, 0.6311], ["Ga", 0.8405, 0.0548, 0.7963], ["O", 0.1453, 0.9534, 0.6294], ["O", 0.6375, 0.1394, 0.4793], ["Ga", 0.2004, 0.9687, 0.6843], ["O", 0.5854, 0.1715, 0.9798], ["O", 0.3746, 0.6591, 0.5359], ["O", 0.0827, 0.3156, 0.5478], ["O", 0.1913, 0.5132, 0.5942], ["O", 0.2721, 0.1242, 0.669], ["Ga", 0.5371, 0.4386, 0.5588], ["Ga", 0.01, 0.7388, 0.6982], ["O", 0.0014, 0.2859, 0.8537], ["O", 0.5348, 0.4732, 0.7021], ["Ga", 0.8961, 0.7549, 0.6123], ["Ga", 0.4292, 0.3673, 0.682], ["O", 0.0606, 0.7271, 0.6293], ["Ga", 0.8355, 0.2813, 0.8619], ["O", 0.8976, 0.9017, 0.5857], ["O", 0.2627, 0.058, 0.9504], ["Ga", 0.8105, 0.506, 0.6036], ["O", 0.9651, 0.4897, 0.7767], ["O", 0.082, 0.051, 0.7153], ["Ga", 0.4817, 0.4743, 0.8448], ["O", 0.2195, 0.7523, 0.8918], ["Ga", 0.6032, 0.6587, 0.6074], ["O", 0.003, 0.0715, 0.7982], ["Ga", 0.8111, 0.0263, 0.6133], ["Ga", 0.6469, 0.8625, 0.7564], ["Ga", 0.3349, 0.5931, 0.5854], ["Ga", 0.3804, 0.814, 0.5228], ["Ga", 0.8126, 0.8207, 0.8414], ["O", 0.444, 0.3471, 0.8808], ["O", 0.3925, 0.9181, 0.8712], ["O", 0.8434, 0.443, 0.8491], ["Ga", 0.7879, 0.6341, 0.75], ["Ga", 0.2387, 0.5755, 0.8238], ["Ga", 0.3909, 0.9885, 0.922], ["O", 0.0441, 0.0735, 0.5525], ["O", 0.8514, 0.3294, 0.582], ["Ga", 0.6735, 0.1116, 0.7062], ["O", 0.1561, 0.8166, 0.7163], ["Ga", 0.3816, 0.1764, 0.7703], ["Ga", 0.6423, 0.6657, 0.9145], ["Ga", 0.9427, 0.1306, 0.6997], ["O", 0.4772, 0.0324, 0.6058], ["O", 0.6007, 0.584, 0.8654], ["O", 0.8814, 0.811, 0.6699], ["O", 0.8062, 0.6622, 0.8121], ["O", 0.5222, 0.17, 0.8016], ["O", 0.4022, 0.4921, 0.7896], ["O", 0.3667, 0.3725, 0.564], ["Ga", 0.3675, 0.0512, 0.5622], ["Ga", 0.4329, 0.1021, 0.6567], ["Ga", 0.2008, 0.2699, 0.6815], ["O", 0.5497, 0.752, 0.6509], ["Ga", 0.9841, 0.6647, 0.5193], ["O", 0.151, 0.9191, 0.8196], ["Ga", 0.1432, 0.1506, 0.9307], ["O", 0.1134, 0.1208, 0.4661], ["Ga", 0.1763, 0.8191, 0.5951], ["Ga", 0.7017, 0.1917, 0.5305], ["Ga", 0.2764, 0.8456, 0.8451], ["O", 0.9045, 0.6306, 0.571], ["O", 0.7084, 0.4032, 0.642], ["O", 0.9536, 0.4922, 0.4998], ["O", 0.2481, 0.2856, 0.4891], ["O", 0.1244, 0.3456, 0.725], ["O", 0.014, 0.1767, 0.9588], ["O", 0.9255, 0.2935, 0.6903], ["O", 0.0796, 0.7923, 0.5454], ["Ga", 0.3376, 0.3793, 0.9245], ["O", 0.6471, 0.9481, 0.7061], ["O", 0.35, 0.3043, 0.7339], ["Ga", 0.1406, 0.1815, 0.5204], ["O", 0.4001, 0.9002, 0.9735], ["Ga", 0.6941, 0.4156, 0.7004], ["O", 0.4941, 0.8644, 0.772], ["O", 0.6892, 0.7359, 0.7229], ["O", 0.8202, 0.5063, 0.7142], ["O", 0.3157, 0.8501, 0.4735], ["O", 0.8332, 0.723, 0.4977], ["O", 0.755, 0.6514, 0.6303], ["O", 0.062, 0.5771, 0.6924], ["Ga", 0.3357, 0.6532, 0.9147], ["O", 0.499, 0.2534, 0.6494], ["O", 0.8678, 0.8664, 0.9801], ["O", 0.7579, 0.9068, 0.7939], ["O", 0.2818, 0.5256, 0.9454], ["O", 0.3605, 0.91, 0.6834], ["Ga", 0.65, 0.267, 0.7888], ["O", 0.6845, 0.5266, 0.5601], ["O", 0.7172, 0.142, 0.6496], ["O", 0.2964, 0.7184, 0.6234], ["O", 0.0203, 0.6831, 0.9488], ["O", 0.6928, 0.5967, 0.9609], ["O", 0.7154, 0.2442, 0.8941], ["O", 0.4265, 0.138, 0.5157], ["O", 0.4864, 0.541, 0.603], ["O", 0.8224, 0.0838, 0.7337], ["O", 0.0104, 0.91, 0.9099], ["O", 0.6219, 0.7618, 0.5614], ["Ga", 0.452, 0.1948, 0.8568], ["O", 0.1942, 0.5647, 0.7636], ["O", 0.5008, 0.4198, 0.5], ["Ga", 0.6467, 0.1451, 0.9294], ["O", 0.3507, 0.5614, 0.8661], ["O", 0.2953, 0.9034, 0.5631], ["O", 0.8188, 0.2684, 0.4997], ["Ga", 0.2509, 0.7092, 0.7474], ["Ga", 0.1033, 0.0985, 0.6063], ["O", 0.8652, 0.3827, 0.9784], ["O", 0.6978, 0.9109, 0.6237], ["O", 0.6629, 0.2733, 0.7296], ["O", 0.9751, 0.7765, 0.8456], ["O", 0.5081, 0.9355, 0.5236], ["O", 0.7389, 0.0173, 0.9446], ["Ga", 0.1692, 0.2466, 0.8514], ["Ga", 0.0545, 0.7505, 0.8997], ["O", 0.2927, 0.0394, 0.7557], ["O", 0.4902, 0.1031, 0.7143], ["O", 0.747, 0.791, 0.8946], ["O", 0.3112, 0.1911, 0.8245], ["O", 0.3847, 0.3519, 0.98], ["Ga", 0.3986, 0.7554, 0.6669], ["O", 0.1304, 0.0996, 0.8753], ["O", 0.6144, 0.3902, 0.8223], ["Ga", 0.4961, 0.5673, 0.7494], ["O", 0.9554, 0.4682, 0.6307], ["Ga", 0.9833, 0.9269, 0.5369], ["O", 0.2905, 0.3819, 0.6539], ["Ga", 0.8468, 0.9127, 0.9228], ["Ga", 0.9309, 0.3564, 0.5305], ["Ga", 0.7153, 0.5252, 0.8284], ["O", 0.0973, 0.6475, 0.4726], ["Ga", 0.0073, 0.4317, 0.8291], ["O", 0.6066, 0.2864, 0.5661], ["Ga", 0.1325, 0.0118, 0.7721], ["O", 0.2158, 0.2879, 0.9069], ["O", 0.4825, 0.7059, 0.9363], ["Ga", 0.0277, 0.987, 0.8559], ["O", 0.1086, 0.2613, 0.6294], ["O", 0.9335, 0.9452, 0.4847], ["Ga", 0.6449, 0.2641, 0.6221], ["O", 0.8596, 0.9874, 0.8563], ["O", 0.6322, 0.6255, 0.4736], ["O", 0.4968, 0.1063, 0.9021], ["O", 0.9399, 0.7189, 0.751], ["O", 0.7191, 0.0613, 0.564]]}, "definitions": "The barrier for holes is the channel's valence edge less the insulator's, and that for electrons is the insulator's conduction edge less the channel's. By our own rule, the glass's valence edge passes over one filled level for every 20 anions, which in oxides usually puts it 0.2 to 0.7 eV under the highest, and with nitrogen can put it further. Its conduction edge passes over up to as many empty levels that are spread over fewer than ten atoms.", "run_times": ["r²SCAN and HSE06 on the channel's crystal in our DFT code (8 atoms): 41 s on 16 vCPUs (AMD EPYC).", "melt, quench and vibrations of the glass with PET-MAD, 6 runs (125 atoms): 2,142 to 2,286 s each on 4 vCPUs (AMD EPYC).", "r²SCAN relaxation of the glass in our DFT code, 6 runs (125 atoms): 135 to 645 s each on 16 vCPUs (AMD EPYC, Intel Xeon).", "levels of the glass in our DFT code, once with HSE06 and twice with dielectric-dependent PBE0, 6 runs (125 atoms): 434 to 827 s each on 16 vCPUs (AMD EPYC).", "melt and quench of the insulator on the channel with PET-MAD, 10 runs (255 atoms): 615 to 2,002 s each on 16 vCPUs (AMD EPYC, Intel Xeon).", "r²SCAN relaxation of the stack in our DFT code, 10 runs (255 atoms): 209 to 672 s each on 16 vCPUs (AMD EPYC, Intel Xeon)."]}